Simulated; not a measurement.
{"formula": "K2LiFeF6", "space_group": "Fm-3m", "property": "band gap", "method": {"name": "HSE06, without phonons or spin–orbit coupling", "program": "dft", "known_error": "In our tests on 44 magnetic insulators of 3d metals, HSE06 missed the measured gap, mostly an edge of absorption, by 0.7 eV on average, and was usually too wide."}, "notes": ["Whether the gap is direct is judged in the zone of the magnetic cell, which is twice as large as the crystal's primitive cell and folds its bands.", "Excitations within a partly filled d shell can absorb light far below this gap.", "The remaining notes are on the crystal's structure and ground state.", "r²SCAN+U can choose the wrong magnetic order, or give one to a crystal that really has none."], "structure": {"cell": {"a": 7.987}, "sites": [["K", "8c", 0.25, 0.25, 0.25], ["Li", "4a", 0, 0, 0], ["Fe", "4b", 0.5, 0.5, 0.5], ["F", "24e", 0.2568, 0, 0]], "relaxed_in": "r²SCAN+U (U = 2.5 eV on Fe)", "starting_structure": "a calculated one from the Materials Project"}, "values": {"band_gap_eV": 5.12, "gap_type": "direct", "least_direct_gap_eV": 5.12, "sizes_of_the_largest_moments_within_atomic_spheres_μB": {"Fe": 4.12}}, "ground_state": {"method": "r²SCAN+U", "program": "dft", "energy_above_hull_meV_per_atom": 0, "band_gap_eV": 3.78, "magnetic_order": "antiferromagnetic"}, "run_times": {"this_property": ["HSE06 single point (20 atoms, 32 k-points, spin-polarised): 22 s on 16 vCPUs (Intel Xeon)."]}}